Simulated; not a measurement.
{"formula": "Sc2Pt2InGa3", "space_group": "Cm", "property": "orbital make-up of the electronic states", "method": {"name": "r²SCAN, with Löwdin's projections of the states", "program": "our DFT code", "known_error": "In our tests on 61 crystals, our DFT code and VASP agreed within 0.05 eV on a centre and 1 point on a share nine times in ten, but another choice of orbitals often changes a share by 10 to 60% of itself, and typically moves a centre by 0.1 eV, or by 0.3 for an early metal's d and 0.7 for a metal's p."}, "notes": ["Our DFT code projects the states on free atoms' orbitals, made orthogonal by Löwdin's method, and our own script averages over energy, so counts and shares are approximate.", "A shell's centre is the mean energy of the middle 80% of its filled states, over all its element's atoms, and its marks are the means around their 10% and 90% points. Its count includes its share of the bonds, so a formally empty shell has one too.", "Energies are from the Fermi level, and states are counted down to −12 eV, or −17 for Sc 3d, In 5s, In 5p, Ga 4s and Ga 4p. A shell may have gaps between its marks, so its centre is a mean and needn't be a level. Weight in a distant band can pull a mark far out, and the centre too.", "Densities of states are of both spins, and are converged to about 5%, except beside narrow peaks and in dips. Those at the Fermi level are averaged over about 0.1 eV, so beside a steep edge they take in its tail.", "The rest of the states lies in shells that aren't named, such as most elements' outer s, or in no orbital, as between the atoms. Most metals' empty p shells aren't projected on, so their neighbours' counts and shares take in part of that weight.", "The d shell of Sc is wide enough to take in part of the neighbours' states, so its weight in the filled states and at the Fermi level can be too high.", "These states are calculated without spin–orbit coupling, which would split In 5p and Pt 5d."], "structure": {"cell": {"a": 9.859, "b": 4.255, "c": 6.789, "beta": 90.88}, "sites": [["Sc", "2a", 0, 0, 0], ["Sc", "2a", 0.1664, 0, 0.5367], ["Pt", "2a", 0.2819, 0, 0.0139], ["Pt", "2a", 0.8737, 0, 0.5451], ["In", "2a", 0.4602, 0, 0.3201], ["Ga", "2a", 0.4512, 0, 0.73], ["Ga", "2a", 0.7064, 0, 0.8298], ["Ga", "2a", 0.7287, 0, 0.2274]], "relaxed_in": "r²SCAN", "starting_structure": "a calculated one from the Open Quantum Materials Database"}, "values": {"filled_shells": {"Sc 3d": {"electrons_per_atom": 1.8, "centre_eV": -2.09, "lower_mark_eV": -6.1, "upper_mark_eV": -0.2}, "Pt 5d": {"electrons_per_atom": 8.9, "centre_eV": -3.86, "lower_mark_eV": -5.4, "upper_mark_eV": -2.2}, "In 5s": {"electrons_per_atom": 1.1, "centre_eV": -6.31, "lower_mark_eV": -9.3, "upper_mark_eV": -1.9}, "In 5p": {"electrons_per_atom": 2.3, "centre_eV": -3.42, "lower_mark_eV": -8.0, "upper_mark_eV": -0.6}, "Ga 4s": {"electrons_per_atom": 1.1, "centre_eV": -7.04, "lower_mark_eV": -9.6, "upper_mark_eV": -2.2}, "Ga 4p": {"electrons_per_atom": 2.4, "centre_eV": -3.46, "lower_mark_eV": -7.6, "upper_mark_eV": -0.6}}, "states_at_the_fermi_level_per_eV_per_atom": 0.35, "mean_states_per_eV_per_atom_in_ranges_from_the_fermi_level": {"−1.5 to 0 eV": 0.51, "−0.3 to 0 eV": 0.44, "0 to 0.3 eV": 0.28, "0 to 1.5 eV": 0.43}, "shares_at_the_fermi_level_percent": {"Sc 3d": 47, "Ga 4p": 24, "Pt 5d": 11, "In 5p": 8, "Ga 4s": 2, "In 5s": 1, "the rest": 7}, "states_at_the_fermi_level_per_eV_per_atom_of_its_element": {"Sc 3d": 0.66, "Pt 5d": 0.16, "In 5s": 0.019, "In 5p": 0.22, "Ga 4s": 0.022, "Ga 4p": 0.23}}, "ground_state": {"method": "r²SCAN", "program": "our DFT code", "energy_above_hull_meV_per_atom": 27, "magnetic_order": "none"}, "notes_on_the_results": {"notes": ["Within 1.5 eV of the Fermi level the density of states, per eV and atom and averaged over about 0.1 eV, is highest (0.77) at +1.35 eV. Within 1.5 eV of the Fermi level it is lowest (0.21) at +0.65 eV."]}, "run_times": {"this_property": ["Our DFT code, r²SCAN single point with density of states (8 atoms, 486 k-points, 2,890-point k-mesh for the density of states): 78 s on 16 vCPUs (AMD EPYC)."]}}